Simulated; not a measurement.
{"subject": "A step of wet etching: the Si–F bond of Si(SiH₃)₃–F, attacked in water by OH⁻, with 3 further water molecules", "context": "The cluster is a free molecule that stands for one site of silicon after a halogen's etch, with no lattice to hold it. The etchant is met in TMAH, KOH and ammonia baths. Clusters and etchants are crossed systematically, so this needn't be a workable etch, and one step's rate isn't a film's etch rate.", "cluster_smiles": "[SiH3][Si:1]([SiH3])([SiH3])[F:2]", "etchant_smiles": "[OH-:3]", "numbered_atoms": "1 is the centre, 2 leaves it, and 3 or an atom like it attacks. Protons on N, O, S and halogens are free to move, so the names are of the starting forms.", "total_charge": -1, "method": {"search": "A learned potential (OrbMol-v2), with a correction for the solvent that we fitted to DFT, searched at random for the complexes, intermediates and saddles, with protons passing directly or by way of the other molecules. It kept only paths on which the named etchant breaks the named bond, though a water may bind the centre too, and which leave the cluster's other bonds whole. So an attack by another of the molecules, on another bond or on a capping group may be faster. Most of that search ran on a quicker network that we taught to copy the potential, which then refined the lowest. All structures are closed shells, so no path by way of radicals, or of the solid's own electrons and holes, was searched.", "structures_and_vibrations": "B3LYP-D4 in PySCF, in a C-PCM continuum of water with SMD's radii (but at least 2 Å for metals), then converged the lowest candidates, followed each saddle downhill to both its ends by relaxations in short steps, and gave the vibrations, by differences of its forces. Its basis is def2-SVP on H to F, and def2-TZVP on heavier atoms without the main groups' f functions, with diffuse functions on N, chalcogens and halogens. Every structure, vibration and energy here is from DFT or beyond. ", "energies": "Final energies are single points by PySCF, in the def2-TZVPD basis with density fitting, in SMD's continuum of water at 25 °C, with SMD18's radii for Br and I and at least 2 Å for each metal. Elements past Kr have def2's scalar-relativistic core potentials, and there is no other relativity, no spin–orbit coupling and no counterpoise correction. The second continuum is C-PCM, with 1.2 times the van der Waals radii (1.32 Å for H, and at least 2.4 Å for metals) and no surface tensions. The values in a vacuum are on the same structures. There most ions with two or more negative charges don't bind their last electrons, which only the basis holds in. CCSD(T) is a composite estimate of its basis limit in a vacuum, with ωB97M-V's solvation energy added: Hartree–Fock in quadruple zeta, MP2's correlation extrapolated from triple and quadruple zeta (both by PySCF), and Psi4's DLPNO-CCSD(T) less its local MP2 in triple zeta, with its normal cut-offs, but for a tight one on pairs and looser ones on triples. The bases are jun-cc-pV(n+d)Z for H, B to F and Al to Cl, cc-pwCVnZ for the d block, and aug-cc-pwCVnZ less its highest diffuse shell for the heavier p block, with core potentials from Cu on. The d block's outer cores and the heavier p block's d shells are correlated, and other cores are frozen. On 14 small reactions of ours, the local approximation was 0.014 eV (0.6% of their mean size) from canonical CCSD(T) on average, and at most 0.04 eV (3%), and bound every complex a little too weakly. ωB97M-V was repeated in def2-QZVPPD, as a check of the basis. Psi4 repeated ωB97M-V as a second code, with PCMSolver's IEF-PCM on the same spheres, in the median of five tilings. It began from PySCF's orbitals in a small basis, and took from PySCF SMD's surface tensions and any core potentials' integrals.", "charges_and_bond_orders": "Charges, Wiberg's bond orders (both in intrinsic atomic orbitals) and frontier levels are ωB97M-V's in SMD. Atoms are numbered by their lines in that point's own structure, and angles are in degrees.", "free_energies": "A free energy adds to each method's energy the zero-point and thermal terms of a rigid rotor and harmonic oscillator, with Grimme's free-rotor entropy for soft modes, at 1 mol/L. Each state is the lowest arrangement that was found for it, with no symmetry number or entropy of conformers, so values are for one bond. Changes of conformer and of hydrogen bonds, the moves of protons away from an intermediate's centre or within the reactants' and products' complexes, and a metal's uptake of water are all taken to be fast.", "barriers_and_rates": "The barrier is the largest rise in free energy along the path, from the separate reactants, their complex, or any intermediate that is reached before that rise's top. B3LYP-D4, with estimated thermal terms, judges which minima off the path are so reached. But where such a minimum seemed deep enough to raise the barrier, and its way in lay within about 30 kJ/mol of that top, ωB97M-V at 25 °C settles it for all methods. Every method's barrier is along the path that is lowest by ωB97M-V, which needn't be its own lowest. Rates are Eyring's, with no tunnelling or recrossing. The continuum is that of pure water at 25 °C at every temperature, which is a rough stand-in for a hot or concentrated bath, and its own entropy is counted in the energy. Bringing molecules together costs a gas's entropy here, so a barrier from the separate reactants probably grows too fast with temperature, by roughly 15 kJ/mol in 100 K, and these rates give no reliable activation energy."}, "known_errors": "These calculations missed their check against measurements, in every method. On 31 measured rates of molecules in water, ωB97M-V's barriers are 13 kJ/mol (17%) off on average, which is over a hundredfold in rate. It orders 49 of 53 clearly different pairs of molecules' rates rightly, but its differences are about as far off as the measured ones are large. Against 19 etch rates of Si, Ge and their compounds, each taken as one site's barrier, it's 27 kJ/mol (30%) off, and orders only 16 of 21 clear pairs rightly, so it doesn't predict selectivities. Its 22 activation energies are 30 kJ/mol (51%) too low on average. No molecule tested an oxidation, fluoride's attack on Si, or any bond of Si or Ge but Si–O, and nothing tested HfO₂, ZrO₂, a low-k film or any III–V compound but AlN. Water's own path also runs in such a bath, so a barrier above water's doesn't mean that this etchant slows the step. In our own tests, three new searches in place of the one, with an earlier and less thorough way of following them up, moved 102 barriers by 4 kJ/mol (6%) on average, 13 of them by over 10, and by at most 26. Converging and vibrating the structures again in a triple-zeta basis on every atom moved 21 smaller cases' barriers by 1.2 kJ/mol (1.4%) on average, and by at most 4. The forces leave out the grid's response. Adding it, on a finer grid, moved 34 structures' free energies by 0.3 kJ/mol on average (0.4% of a typical barrier), and by at most 3.", "separate_reactants": {"about": "The zero of every level is the cluster alone at 1 mol/L, and the etchant together with its waters at 1 mol/L, each in the continuum.", "cluster": {"centre": "Si2", "centre's_charge": 0.55, "centre's_neighbours": [{"atoms": "Si2–F1", "group": "F, which leaves", "length_ang": 1.655, "bond_order": 0.59, "charge": -0.59, "hydrogen_bonds_accepted": 0}, {"atoms": "Si2–Si3", "group": "SiH₃", "length_ang": 2.353, "bond_order": 0.97, "charge": 0.38, "angle_from_the_leaving_atom": 108}, {"atoms": "Si2–Si4", "group": "SiH₃", "length_ang": 2.353, "bond_order": 0.97, "charge": 0.38, "angle_from_the_leaving_atom": 108}, {"atoms": "Si2–Si5", "group": "SiH₃", "length_ang": 2.353, "bond_order": 0.97, "charge": 0.38, "angle_from_the_leaving_atom": 108}], "highest_filled_eV": -9.659, "lowest_empty_eV": 0.557}, "etchant_with_its_waters": {"molecules": "OH⁻ + 3 H₂O", "highest_filled_eV": -9.85}}, "mechanism": "associative: the centre takes a new group, and the bond breaks afterwards", "lowest_path_found": [{"point": "the reactants' complex", "molecules": "Si₄H₉F + OH⁻ + 3 H₂O", "free_energy_at_25_C_kJ_per_mol": {"ωB97M-V": 19.3, "PBE0-D3(BJ)": 25.5, "r²SCAN-D4": 21.9, "LC-ωPBE-D3(BJ)": 23.0, "CCSD(T)": 28.2, "ωB97M-V in C-PCM": 19.2}, "energy_without_thermal_terms_by_ωB97M-V_kJ_per_mol": -41.2, "centre": "Si2", "centre's_charge": 0.55, "centre's_neighbours": [{"atoms": "Si2–F5", "group": "F, which leaves", "length_ang": 1.688, "bond_order": 0.52, "charge": -0.63, "hydrogen_bonds_accepted": 0}, {"atoms": "Si2–Si1", "group": "SiH₃", "length_ang": 2.349, "bond_order": 0.97, "charge": 0.39, "angle_from_the_leaving_atom": 102}, {"atoms": "Si2–Si3", "group": "SiH₃", "length_ang": 2.344, "bond_order": 0.97, "charge": 0.39, "angle_from_the_leaving_atom": 103}, {"atoms": "Si2–Si4", "group": "SiH₃", "length_ang": 2.348, "bond_order": 0.97, "charge": 0.39, "angle_from_the_leaving_atom": 103}], "imaginary_modes_counted_as_real_per_cm": ["32i"]}, {"point": "saddle 1", "what": "Between the two ends of its descents, Si2–O7 forms and H20 moves from O7 to O8.", "unstable_mode_per_cm": "172i", "that_mode_mostly_changes": ["O8–H20", "O7–H20", "Si2–O7"], "free_energy_at_25_C_kJ_per_mol": {"ωB97M-V": 16.0, "PBE0-D3(BJ)": 21.3, "r²SCAN-D4": 17.5, "LC-ωPBE-D3(BJ)": 18.9, "CCSD(T)": 26.9, "ωB97M-V in C-PCM": 14.6}, "energy_without_thermal_terms_by_ωB97M-V_kJ_per_mol": -41.9, "note": "By ωB97M-V, with the thermal terms, it lies under a neighbouring minimum, and so is no barrier from that side.", "centre": "Si2", "centre's_charge": 0.55, "centre's_neighbours": [{"atoms": "Si2–F5", "group": "F, which leaves", "length_ang": 1.71, "bond_order": 0.49, "charge": -0.65, "hydrogen_bonds_accepted": 0}, {"atoms": "Si2–Si1", "group": "SiH₃", "length_ang": 2.345, "bond_order": 0.97, "charge": 0.39, "angle_from_the_leaving_atom": 100}, {"atoms": "Si2–Si3", "group": "SiH₃", "length_ang": 2.346, "bond_order": 0.97, "charge": 0.38, "angle_from_the_leaving_atom": 100}, {"atoms": "Si2–Si4", "group": "SiH₃", "length_ang": 2.342, "bond_order": 0.97, "charge": 0.38, "angle_from_the_leaving_atom": 100}, {"atoms": "Si2–O7", "group": "OH₂", "length_ang": 2.333, "bond_order": 0.2, "charge": -0.82, "hydrogen_bonds_accepted": 0, "angle_from_the_leaving_atom": 179}], "other_changing_bonds": [{"atoms": "O7–H20", "length_ang": 1.111, "bond_order": 0.53}, {"atoms": "O8–H20", "length_ang": 1.343, "bond_order": 0.33}]}, {"point": "intermediate 1", "what": "an adduct", "molecules": "Si₄H₁₀OF⁻ + 3 H₂O", "free_energy_at_25_C_kJ_per_mol": {"ωB97M-V": -17.2, "PBE0-D3(BJ)": -6.2, "r²SCAN-D4": -9.3, "LC-ωPBE-D3(BJ)": -10.4, "CCSD(T)": -6.9, "ωB97M-V in C-PCM": -22.3}, "energy_without_thermal_terms_by_ωB97M-V_kJ_per_mol": -88.9, "centre": "Si2", "centre's_charge": 0.61, "centre's_neighbours": [{"atoms": "Si2–F5", "group": "F, which leaves", "length_ang": 1.844, "bond_order": 0.36, "charge": -0.69, "hydrogen_bonds_accepted": 0}, {"atoms": "Si2–Si1", "group": "SiH₃", "length_ang": 2.352, "bond_order": 0.95, "charge": 0.35, "angle_from_the_leaving_atom": 87}, {"atoms": "Si2–Si3", "group": "SiH₃", "length_ang": 2.352, "bond_order": 0.95, "charge": 0.35, "angle_from_the_leaving_atom": 90}, {"atoms": "Si2–Si4", "group": "SiH₃", "length_ang": 2.35, "bond_order": 0.95, "charge": 0.36, "angle_from_the_leaving_atom": 85}, {"atoms": "Si2–O9", "group": "OH", "length_ang": 1.866, "bond_order": 0.46, "charge": -0.87, "hydrogen_bonds_accepted": 2, "angle_from_the_leaving_atom": 177}]}, {"point": "saddle 2", "what": "Between the two ends of its descents, Si2–F5 breaks.", "unstable_mode_per_cm": "107i", "that_mode_mostly_changes": ["Si2–F5"], "free_energy_at_25_C_kJ_per_mol": {"ωB97M-V": -8.1, "PBE0-D3(BJ)": 0.9, "r²SCAN-D4": -2.7, "LC-ωPBE-D3(BJ)": -1.4, "CCSD(T)": 1.1, "ωB97M-V in C-PCM": -11.3}, "energy_without_thermal_terms_by_ωB97M-V_kJ_per_mol": -80.0, "centre": "Si2", "centre's_charge": 0.62, "centre's_neighbours": [{"atoms": "Si2–F5", "group": "F, which leaves", "length_ang": 2.183, "bond_order": 0.18, "charge": -0.7, "hydrogen_bonds_accepted": 1}, {"atoms": "Si2–Si1", "group": "SiH₃", "length_ang": 2.345, "bond_order": 0.94, "charge": 0.37, "angle_from_the_leaving_atom": 79}, {"atoms": "Si2–Si3", "group": "SiH₃", "length_ang": 2.347, "bond_order": 0.94, "charge": 0.35, "angle_from_the_leaving_atom": 80}, {"atoms": "Si2–Si4", "group": "SiH₃", "length_ang": 2.385, "bond_order": 0.9, "charge": 0.27, "angle_from_the_leaving_atom": 176}, {"atoms": "Si2–O6", "group": "OH", "length_ang": 1.702, "bond_order": 0.69, "charge": -0.87, "hydrogen_bonds_accepted": 1, "angle_from_the_leaving_atom": 80}]}, {"point": "the products' complex", "molecules": "Si₄H₁₀O + F⁻ + 3 H₂O", "free_energy_at_25_C_kJ_per_mol": {"ωB97M-V": -34.6, "PBE0-D3(BJ)": -36.0, "r²SCAN-D4": -36.5, "LC-ωPBE-D3(BJ)": -35.4, "CCSD(T)": -33.4, "ωB97M-V in C-PCM": -33.9}, "energy_without_thermal_terms_by_ωB97M-V_kJ_per_mol": -99.9, "centre": "Si2", "centre's_charge": 0.51, "centre's_neighbours": [{"atoms": "Si2–F5", "group": "F, which leaves", "length_ang": 3.551, "bond_order": 0, "charge": -0.69, "hydrogen_bonds_accepted": 3}, {"atoms": "Si2–Si1", "group": "SiH₃", "length_ang": 2.355, "bond_order": 0.95, "charge": 0.36}, {"atoms": "Si2–Si3", "group": "SiH₃", "length_ang": 2.356, "bond_order": 0.95, "charge": 0.34}, {"atoms": "Si2–Si4", "group": "SiH₃", "length_ang": 2.349, "bond_order": 0.97, "charge": 0.38}, {"atoms": "Si2–O6", "group": "OH", "length_ang": 1.666, "bond_order": 0.76, "charge": -0.92, "hydrogen_bonds_accepted": 1}]}], "barrier": {"at_25_C_kJ_per_mol": {"ωB97M-V": 19.3, "PBE0-D3(BJ)": 25.5, "r²SCAN-D4": 21.9, "LC-ωPBE-D3(BJ)": 23.0, "CCSD(T)": 28.2, "ωB97M-V in C-PCM": 19.2}, "range_over_the_methods_kJ_per_mol": 9.0, "that_range_as_percent_of_ωB97M-V's_barrier": 47, "by_ωB97M-V_it_runs": "from the separate reactants to the reactants' complex", "its_parts_by_ωB97M-V_kJ_per_mol": {"energy_in_a_vacuum": -94.3, "the_continuum": 53.0, "zero_point_energy": 8.0, "thermal_enthalpy": 0.8, "minus_T_times_entropy": 51.8}, "the_same_rise_by_the_structures'_B3LYP-D4_kJ_per_mol": 27.9, "the_same_rise_in_repeats_kJ_per_mol": {"ωB97M-V/def2-QZVPPD": 21.1, "ωB97M-V by Psi4": 19.2}}, "rates": [{"celsius": 25, "barrier_by_ωB97M-V_kJ_per_mol": 19.3, "log10_of_the_rate_per_second_with_1_mol_per_L_of_etchant": {"ωB97M-V": 9.4, "PBE0-D3(BJ)": 8.3, "r²SCAN-D4": 8.9, "LC-ωPBE-D3(BJ)": 8.8, "CCSD(T)": 7.9, "ωB97M-V in C-PCM": 9.4}}, {"celsius": 80, "barrier_by_ωB97M-V_kJ_per_mol": 29.0, "log10_of_the_rate_per_second_with_1_mol_per_L_of_etchant": {"ωB97M-V": 8.6, "PBE0-D3(BJ)": 7.7, "r²SCAN-D4": 8.2, "LC-ωPBE-D3(BJ)": 8.0, "CCSD(T)": 7.3, "ωB97M-V in C-PCM": 8.6}}], "net_reaction": {"about": "That bond's reaction with the neutral reagent, between separate molecules in the continuum with no explicit water, each at 1 mol/L but for water, which is pure. Against eight measured equilibria, ωB97M-V's net reactions are 28 kJ/mol (109%) too favourable for the four in which HF replaces a borate's OH, and 6 (47%) off on average for the rest. Against the NBS tables (Wagman et al., J. Phys. Chem. Ref. Data 11, Suppl. 2, 1982), ωB97M-V in SMD hydrates a lone HF 14 kJ/mol (43%) too weakly, and a water 4 kJ/mol (16%) too strongly, which by itself makes the side with HF too high.", "smiles": "F[Si]([SiH3])([SiH3])[SiH3] + O >> F + O[Si]([SiH3])([SiH3])[SiH3]", "free_energy_at_25_C_kJ_per_mol": {"ωB97M-V": 31.5, "PBE0-D3(BJ)": 28.7, "r²SCAN-D4": 32.1, "LC-ωPBE-D3(BJ)": 29.7, "CCSD(T)": 30.8, "ωB97M-V in C-PCM": 28.6}, "energy_without_thermal_terms_by_ωB97M-V_kJ_per_mol": 39.8}, "starts_in_the_search": 9357, "doubts": ["Some of these results are doubtful; see the notes after them."], "series": ["Si–F, with H or SiH₃ on the centre, in which what changes is the number of SiH₃ groups on the centre", "Si(SiH₃)₃–F with each etchant"], "structures_ang": {"the separate cluster": ["F -0.665 1.652 -1.387", "Si -0.177 0.442 -0.370", "Si -0.262 -1.583 -1.567", "Si 2.020 0.928 0.317", "Si -1.659 0.408 1.457", "H 0.639 -1.534 -2.748", "H 0.185 -2.668 -0.656", "H -1.647 -1.870 -2.024", "H 2.937 0.975 -0.852", "H 2.462 -0.149 1.241", "H 2.073 2.232 1.028", "H -1.228 -0.676 2.378", "H -1.630 1.705 2.182", "H -3.047 0.138 1.001"], "the reactants' complex": ["Si 0.284 2.288 2.484", "Si -1.187 1.026 1.156", "Si -0.989 -1.302 1.344", "Si -1.469 1.864 -1.019", "F -2.683 1.341 1.869", "O 2.316 -2.983 -0.356", "O 1.063 0.578 0.073", "O 1.364 -1.036 -1.846", "O -0.719 -1.934 -3.148", "H 0.838 3.437 1.719", "H -0.421 2.833 3.678", "H 1.423 1.460 2.962", "H -1.013 -1.949 0.008", "H 0.277 -1.682 2.026", "H -2.118 -1.865 2.139", "H -2.839 2.429 -1.176", "H -0.496 2.949 -1.307", "H -1.301 0.802 -2.044", "H 2.062 -2.738 0.546", "H 1.743 0.301 0.705", "H 1.180 -0.074 -0.741", "H 2.038 -0.692 -2.449", "H 0.088 -1.566 -2.655", "H 1.962 -2.231 -0.936", "H -1.402 -1.257 -3.032"], "saddle 1": ["Si -1.737 1.774 -0.742", "Si -1.060 0.757 1.260", "Si 0.282 2.090 2.647", "Si -0.663 -1.551 1.283", "F -2.536 0.816 2.123", "O 2.601 -2.662 -0.868", "O 0.934 0.707 0.050", "O 1.240 -0.664 -1.960", "O -0.843 -1.736 -3.176", "H -0.958 3.015 -0.996", "H -1.558 0.878 -1.915", "H -3.177 2.152 -0.684", "H -0.389 2.393 3.942", "H 1.574 1.416 2.953", "H 0.598 3.387 1.989", "H 0.709 -1.850 1.777", "H -1.626 -2.268 2.168", "H -0.792 -2.130 -0.079", "H 2.397 -2.596 0.076", "H 1.060 0.102 -0.872", "H 1.709 0.493 0.592", "H 1.784 -0.164 -2.585", "H -0.057 -1.307 -2.715", "H 2.097 -1.900 -1.291", "H -1.589 -1.152 -2.976"], "intermediate 1": ["Si 0.055 2.992 -0.318", "Si -0.244 0.784 -1.071", "Si 1.169 -0.087 -2.737", "Si -2.136 -0.441 -0.405", "F -1.355 1.489 -2.362", "O 1.025 -2.660 0.465", "O 0.028 -2.477 3.105", "O -0.229 0.318 2.756", "O 0.793 0.021 0.280", "H 0.453 3.908 -1.428", "H 1.084 3.140 0.753", "H -1.217 3.545 0.235", "H 0.879 -1.534 -2.973", "H 1.057 0.588 -4.062", "H 2.605 -0.020 -2.332", "H -1.935 -1.391 0.724", "H -3.239 0.480 -0.001", "H -2.664 -1.240 -1.549", "H 0.393 -3.047 -0.159", "H 0.362 -2.659 2.199", "H -0.091 -1.502 3.103", "H 0.391 0.854 3.272", "H 0.177 0.256 1.848", "H 0.937 -1.675 0.343", "H 1.702 0.356 0.310"], "saddle 2": ["Si -1.048 2.561 -1.710", "Si -0.216 1.015 -0.156", "Si -1.837 -0.337 0.870", "Si 0.489 2.407 1.648", "F -0.729 -0.305 -1.817", "O 1.313 0.330 -0.456", "O 2.287 -1.280 1.557", "O 1.191 -3.640 0.454", "O -0.221 -2.842 -1.821", "H -1.090 3.956 -1.179", "H -0.176 2.589 -2.919", "H -2.431 2.231 -2.153", "H -1.360 -1.745 0.946", "H -3.129 -0.335 0.130", "H -2.144 0.089 2.268", "H -0.672 3.191 2.173", "H 1.533 3.414 1.284", "H 1.038 1.658 2.821", "H 0.296 -3.008 -2.624", "H 1.971 -0.653 0.863", "H 1.818 -1.010 2.361", "H 0.706 -3.325 -0.343", "H 1.563 -2.827 0.860", "H 1.268 -0.273 -1.217", "H -0.421 -1.863 -1.838"], "the products' complex": ["Si 1.188 2.294 1.481", "Si 1.091 0.306 0.222", "Si -0.013 -1.335 1.503", "Si 3.286 -0.422 -0.193", "F -2.134 0.792 -1.182", "O 0.353 0.534 -1.254", "O -0.054 -1.961 -2.581", "O -3.052 1.744 1.067", "O -2.642 -1.737 -1.493", "H -0.173 2.782 1.839", "H 1.938 2.050 2.743", "H 1.878 3.376 0.727", "H -1.420 -0.952 1.788", "H -0.019 -2.651 0.810", "H 0.697 -1.497 2.802", "H 4.049 0.587 -0.977", "H 3.292 -1.702 -0.951", "H 3.986 -0.638 1.102", "H -0.655 0.682 -1.239", "H 0.236 -1.096 -2.226", "H -2.517 -0.754 -1.376", "H -2.278 2.056 1.559", "H -2.682 1.385 0.216", "H -0.983 -2.016 -2.262", "H -3.371 -1.828 -2.124"]}, "notes_on_the_results": {"doubts": ["The highest point of the climb is the reactants' complex, and no saddle, so the barrier is only a rough one."]}, "run_times": ["search by a learned potential (OrbMol-v2) plus a model of solvation (25 atoms): 733 s on 32 vCPUs (AMD EPYC).", "convergence of saddles, with the descents to their ends, by B3LYP-D4 in C-PCM water, in PySCF, 2 runs (25 atoms): 492 to 793 s each on 8 vCPUs (AMD EPYC, Intel Xeon).", "relaxation of the lowest candidates by B3LYP-D4 in C-PCM water, in PySCF, 3 runs (25 atoms): 297 to 398 s each on 8 vCPUs (AMD EPYC, Intel Xeon).", "vibrations by B3LYP-D4 in C-PCM water, in PySCF, 7 runs (14 to 25 atoms): 125 to 973 s each on 16 vCPUs (AMD EPYC).", "search by a learned potential (OrbMol-v2) plus a model of solvation, 3 runs (11 to 15 atoms): 19 to 298 s each on 16 vCPUs (AMD EPYC).", "relaxation of the lowest candidates by B3LYP-D4 in C-PCM water, in PySCF, 5 runs (2 to 15 atoms): 12 to 108 s each on 4 vCPUs (AMD EPYC).", "vibrations by B3LYP-D4 in C-PCM water, in PySCF, 3 runs (2 to 11 atoms): 7 to 101 s each on 4 vCPUs (AMD EPYC).", "search by a learned potential (OrbMol-v2) plus a model of solvation, 2 runs (2 to 3 atoms): 10 to 11 s each on 4 vCPUs (AMD EPYC).", "def2-TZVPD single points in PySCF, in four functionals in SMD water, and in ωB97M-V also in C-PCM and a vacuum, 10 runs (2 to 25 atoms): 11 to 607 s each on 4 vCPUs (AMD EPYC).", "ωB97M-V/def2-QZVPPD single point in SMD water, in PySCF, 5 runs (25 atoms): 169 to 232 s each on 16 vCPUs (AMD EPYC, Intel Xeon).", "ωB97M-V/def2-QZVPPD single point in SMD water, in PySCF, 2 runs (11 to 14 atoms): 61 to 106 s each on 4 vCPUs (AMD EPYC)."]}